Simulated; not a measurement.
{"formula": "BiAlO3", "space_group": "R3m", "property": "phonon spectrum", "method": {"name": "harmonic phonons by finite displacements in r²SCAN", "program": "Our DFT code for the forces and phonopy 4.13 for the interpolation, with our own scripts for the force constants and sums", "known_error": "In our tests of r²SCAN, 11 of 136 crystals with a measured structure had an imaginary mode, and in 7 crystals whose lowest mode was at 20i to 73i cm⁻¹, VASP's lay within 9 cm⁻¹ of it."}, "notes": ["The force constants are from frozen waves at 8 distinct wavevectors, on a superlattice that is at least 13 Å across.", "The LO–TO splitting is from Born charges and ε∞ found by perturbation theory in our DFT code with r²SCAN.", "The optical frequencies at Γ are without the shift of the longitudinal modes.", "The zone's boundary is listed only where a wave doubles the cell.", "The dispersion's lines are in the reciprocal axes of the conventional cell, and run from Γ up to the wave that doubles the primitive cell. A point with * is interpolated, which is least sure for the lowest branches, and can make a real mode imaginary. At ζ = 0 the longitudinal modes have their shift for that direction.", "A negative frequency is an imaginary one.", "Wavevectors q are in the reciprocal axes of the conventional cell.", "The vibrations are calculated without spin–orbit coupling, which can shift them with such heavy atoms.", "The remaining notes are on the crystal's structure and ground state.", "A measured crystal that otherwise matches it is reported with a distortion to a lower symmetry, which the calculated one lacks.", "The measured crystal that matches it was made under high pressure, and may be only metastable at normal pressure.", "With spin–orbit coupling a gap in r²SCAN is usually too narrow, so it needn't be nearer the real one than the gap without."], "caution": "Some of these results are doubtful; see the notes after them.", "values": {"has_imaginary_modes": true, "most_imaginary_frequency_cm-1": -94, "most_imaginary_at": "q = (0, 0, 3/2)", "highest_frequency_cm-1": 763, "optical_frequencies_at_gamma_cm-1": [127, 127, 239, 274, 384, 384, 417, 426, 426, 621, 621, 663], "highest_longitudinal_frequency_at_gamma_cm-1": 694, "frequencies_at_zone_boundary_cm-1": {"q = (0, 0, 3/2)": [-94, 37, 37, 137, 233, 233, 373, 373, 438, 448, 448, 529, 529, 541, 763], "q = (0, 1/2, 1)": [33, 70, 100, 119, 279, 339, 359, 369, 376, 455, 505, 535, 545, 610, 726], "q = (1/2, 0, 1/2)": [38, 88, 141, 236, 236, 278, 328, 369, 398, 433, 441, 593, 613, 633, 685]}, "dispersion_cm-1": {"(ζ, 0, 0)": {"ζ = 0": [0, 0, 0, 127, 239, 239, 274, 384, 407, 417, 426, 557, 621, 663, 694], "ζ = 3/8*": [55, 77, 106, 160, 248, 293, 315, 374, 407, 427, 441, 563, 602, 622, 716], "ζ = 3/4": [46, 68, 119, 157, 258, 273, 345, 391, 417, 444, 468, 531, 560, 587, 744], "ζ = 9/8*": [37, 49, 125, 132, 235, 263, 374, 375, 406, 456, 462, 537, 547, 581, 750], "ζ = 3/2": [33, 70, 100, 119, 279, 339, 359, 369, 376, 455, 505, 535, 545, 610, 726]}, "(ζ, ζ, 0)": {"ζ = 0": [0, 0, 0, 127, 239, 239, 274, 384, 407, 417, 426, 557, 621, 663, 694], "ζ = 1/6*": [52, 59, 95, 154, 243, 269, 308, 379, 408, 419, 438, 559, 607, 642, 708], "ζ = 1/4": [58, 79, 104, 179, 255, 287, 333, 369, 413, 417, 459, 553, 590, 630, 716], "ζ = 1/3*": [56, 82, 105, 177, 273, 302, 345, 363, 409, 439, 478, 535, 577, 620, 722], "ζ = 1/2": [33, 70, 100, 119, 279, 339, 359, 369, 376, 455, 505, 535, 545, 610, 726]}, "(0, 0, ζ)": {"ζ = 0": [0, 0, 0, 127, 127, 274, 277, 384, 384, 426, 426, 621, 621, 630, 690], "ζ = 3/8*": [34, 34, 101, 164, 164, 257, 290, 389, 389, 432, 432, 606, 606, 628, 706], "ζ = 3/4*": [38, 38, 127, 197, 222, 222, 351, 387, 387, 452, 452, 566, 566, 607, 737], "ζ = 9/8*": [38, 38, 77, 129, 241, 241, 378, 378, 414, 456, 456, 534, 534, 566, 758], "ζ = 3/2": [-94, 37, 37, 137, 233, 233, 373, 373, 438, 448, 448, 529, 529, 541, 763]}}, "density_of_states": {"bin_width_cm-1": 40, "percent_of_modes": [1, 10, 7, 5, 3, 3, 7, 5, 4, 11, 8, 8, 2, 7, 7, 5, 1, 3, 4, 0], "percent_imaginary": 0.1}, "mean_frequency_cm-1": null, "zero_point_energy_meV_per_atom": null, "vibrational_entropy_J_per_K_mol_atoms": null, "isochoric_heat_capacity_J_per_K_mol_atoms": null}, "structure": {"cell": {"a": 5.375, "c": 6.728}, "sites": [["Bi", "3a", 0, 0, 0], ["Al", "3a", 0, 0, 0.4416], ["O", "9b", 0.161, 0.839, 0.2483]], "relaxed_in": "r²SCAN", "starting_structure": "a calculated one from the Open Quantum Materials Database"}, "ground_state": {"method": "r²SCAN", "program": "our DFT code", "energy_above_hull_meV_per_atom": 57, "magnetic_order": "none"}, "notes_on_the_results": {"notes": ["There are imaginary modes at 1 of the 8 wavevectors that were calculated. The lowest calculated mode is 94i cm⁻¹ at q = (0, 0, 3/2). It has 100% of its kinetic energy on O, and moves the atoms mostly perpendicular to c. O moves furthest. So the crystal would distort at 0 K, unless zero-point motion prevents it. Heat can make such a structure stable, which harmonic phonons can't show.", "The sums over the modes don't count as values, since they need every mode to be real. With every imaginary mode, which is 0.1% of all, taken as a real one of the same size, the sums over the zone give a mean frequency of 361 cm⁻¹, a zero-point energy of 67.1 meV per atom, and at 298 K an entropy of 20.7 and a heat capacity of 18.9 J/(K·mol of atoms). The lowest gap in the spectrum runs from 663 to 685 cm⁻¹.", "The remaining notes are on the crystal's structure and ground state.", "The crystal's relaxation began in space group Cm with 5 atoms in the primitive cell, and ended within 0.03 Å of the higher symmetry of space group R3m.", "Another structure of this formula, one built by analogy with a form of BiGaO₃, in space group Pcca, lies 10 meV per atom below the crystal.", "Without spin–orbit coupling, a wide gap in r²SCAN of an oxide of Bi is typically within about 10% of the measured edge of absorption."]}, "run_times": {"this_property": ["Our DFT code, r²SCAN single point, 65 runs: from 7 s (5 atoms, 256 k-points) to 32 s (20 atoms, 64 k-points) on 4 vCPUs (AMD EPYC), summing to 23 min.", "Our DFT code, r²SCAN DFPT permittivity and Born charges with their ground state (5 atoms, 144 k-points, further k-points of its own for the field's response): 19 s on 4 vCPUs (AMD EPYC).", "phonopy, phonon spectrum and thermal properties from given force constants (5 atoms): 2 s on 4 vCPUs (Intel Xeon).", "phonopy, phonon density of states from given force constants (5 atoms): 1 s on 4 vCPUs (Intel Xeon).", "phonopy, phonon dispersion from given force constants (5 atoms): 1 s on 4 vCPUs (Intel Xeon).", "Together these used 93 vCPU-minutes."]}}